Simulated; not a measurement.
{"series": "C–H pairs in conductors", "what_changes": "the host", "about": "These values are gathered from the members' own records, and the series may have further members that aren't given here. A pair of members is compared in the methods that have both. The methods disagree on it if two put it in opposite orders, each by more than any stated margin, and it's otherwise too close to tell if one is within that margin. Signs are counted likewise. A percentage is null where the mean size is within the margin. Agreement between methods doesn't show that they're right.", "quantities": [{"quantity": "the greatest binding energy among the forms calculated, positive where the two attract, in eV", "methods_and_checks": [{"for": ["Cu, with C (between the sites) and H (between the sites)", "CuAl₂, with C (between the sites) and H (between the sites)", "Ir, with C (between the sites) and H (between the sites)", "Mo, with C (between the sites) and H (between the sites)", "NiSi, with C (off-centre in a vacancy of Ni) and H (between the sites)", "Rh, with C (between the sites) and H (between the sites)", "Ru, with C (between the sites) and H (between the sites)", "RuAl, with C (between the sites) and H (between the sites)"], "about": "Plane-wave PAW DFT in VASP 6.6.1, at 0 K and with no zero-point energy, in one periodic supercell of the ideal crystal. The learned potential PET-MAD proposed starts, and r²SCAN relaxed them. PBEsol and RPBE are single points on those structures, scaled to each one's own volume, and might themselves prefer others. All three share r²SCAN's corrections for a denser k-mesh and for elastic images. Against five measured pairs of substitutional metals in Cu and Ag, r²SCAN's mean error is 0.03 eV (29%), and it missed our mark on their differences, so close members may be out of order. It binds six measured pairs with interstitial guests in Nb and Ta 8 to 80% too weakly, which met our mark for two interstitials, and missed it for an interstitial with a substitutional guest. Compounds haven't been checked. In three tests in Al and Cu, a larger cell moved r²SCAN's values by 0.001 to 0.08 eV (2 to 60%)."}, {"for": ["fcc-Co, with C (between the sites) and H (between the sites)"], "about": "Plane-wave PAW DFT in VASP 6.6.1, at 0 K and with no zero-point energy, in one periodic supercell of the ideal crystal. The learned potential PET-MAD proposed starts, and r²SCAN relaxed them. PBEsol and RPBE are single points on those structures, scaled to each one's own volume, and might themselves prefer others. All three share r²SCAN's corrections for a denser k-mesh and for elastic images. Against five measured pairs of substitutional metals in Cu and Ag, r²SCAN's mean error is 0.03 eV (29%), and it missed our mark on their differences, so close members may be out of order. It binds six measured pairs with interstitial guests in Nb and Ta 8 to 80% too weakly, which met our mark for two interstitials, and missed it for an interstitial with a substitutional guest. Compounds haven't been checked. In three tests in Al and Cu, a larger cell moved r²SCAN's values by 0.001 to 0.08 eV (2 to 60%). r²SCAN overstates cobalt's moment, which may shift these energies. In this host it often binds close pairs with C or N far more strongly than the other two methods, by enough to change the sign."}], "members": [{"member": "Cu, with C (between the sites) and H (between the sites)", "note": "r²SCAN's are 4.38 Å apart.", "r²SCAN": 0.007, "PBEsol": 0.007, "RPBE": 0.01}, {"member": "CuAl₂, with C (between the sites) and H (between the sites)", "note": "r²SCAN's are 2.95 Å apart.", "r²SCAN": 0.152, "PBEsol": 0.135, "RPBE": 0.076}, {"member": "Ir, with C (between the sites) and H (between the sites)", "note": "r²SCAN's are 4.70 Å apart.", "r²SCAN": -0.019, "PBEsol": -0.018, "RPBE": -0.018}, {"member": "Mo, with C (between the sites) and H (between the sites)", "note": "r²SCAN's are 3.92 Å apart. Its own record lists doubts.", "r²SCAN": 0.098, "PBEsol": 0.102, "RPBE": 0.098}, {"member": "NiSi, with C (off-centre in a vacancy of Ni) and H (between the sites)", "note": "r²SCAN's are 1.08 Å apart. Its own record lists doubts.", "r²SCAN": 0.934, "PBEsol": 0.869, "RPBE": 0.988}, {"member": "Rh, with C (between the sites) and H (between the sites)", "note": "r²SCAN's are 4.67 Å apart.", "r²SCAN": -0.014, "PBEsol": -0.015, "RPBE": -0.011}, {"member": "Ru, with C (between the sites) and H (between the sites)", "note": "r²SCAN's are 4.26 Å apart.", "r²SCAN": 0.013, "PBEsol": 0.012, "RPBE": 0.015}, {"member": "RuAl, with C (between the sites) and H (between the sites)", "note": "r²SCAN's are 3.72 Å apart.", "r²SCAN": 0.01, "PBEsol": 0.011, "RPBE": 0.01}, {"member": "fcc-Co, with C (between the sites) and H (between the sites)", "note": "r²SCAN's are 3.56 Å apart. Its own record lists doubts.", "r²SCAN": 0.077, "PBEsol": 0.015, "RPBE": 0.031}], "agreement": {"margin": 0.02, "all methods": {"on_each_member's_sign": {"agree": 3, "disagree": 0, "too_close_to_tell": 6}, "on_each_pair's_order": {"agree": 28, "disagree": 1, "too_close_to_tell": 7}}, "PBEsol against r²SCAN": {"on_each_member's_sign": {"agree": 3, "disagree": 0, "too_close_to_tell": 6}, "on_each_pair's_order": {"agree": 29, "disagree": 0, "too_close_to_tell": 7}, "mean_difference": -0.0156, "mean_absolute_difference_as_percent_of_the_mean_size": 11.5, "mean_absolute_difference_in_changes_between_members_as_percent_of_their_mean_size": 11.0}, "RPBE against r²SCAN": {"on_each_member's_sign": {"agree": 4, "disagree": 0, "too_close_to_tell": 5}, "on_each_pair's_order": {"agree": 30, "disagree": 1, "too_close_to_tell": 5}, "mean_difference": -0.00656, "mean_absolute_difference_as_percent_of_the_mean_size": 14.0, "mean_absolute_difference_in_changes_between_members_as_percent_of_their_mean_size": 14.8}}}, {"quantity": "the binding energy of the closest form calculated (r²SCAN's lowest of any within 0.15 Å of the least distance), positive where the two attract, in eV", "methods_and_checks": [{"for": ["Cu, with C (between the sites) and H (between the sites)", "CuAl₂, with C (between the sites) and H (between the sites)", "Ir, with C (between the sites) and H (between the sites)", "Mo, with C (between the sites) and H (between the sites)", "NiSi, with C (off-centre in a vacancy of Ni) and H (between the sites)", "Rh, with C (between the sites) and H (between the sites)", "Ru, with C (between the sites) and H (between the sites)", "RuAl, with C (between the sites) and H (between the sites)"], "about": "Plane-wave PAW DFT in VASP 6.6.1, at 0 K and with no zero-point energy, in one periodic supercell of the ideal crystal. The learned potential PET-MAD proposed starts, and r²SCAN relaxed them. PBEsol and RPBE are single points on those structures, scaled to each one's own volume, and might themselves prefer others. All three share r²SCAN's corrections for a denser k-mesh and for elastic images. Against five measured pairs of substitutional metals in Cu and Ag, r²SCAN's mean error is 0.03 eV (29%), and it missed our mark on their differences, so close members may be out of order. It binds six measured pairs with interstitial guests in Nb and Ta 8 to 80% too weakly, which met our mark for two interstitials, and missed it for an interstitial with a substitutional guest. Compounds haven't been checked. In three tests in Al and Cu, a larger cell moved r²SCAN's values by 0.001 to 0.08 eV (2 to 60%)."}, {"for": ["fcc-Co, with C (between the sites) and H (between the sites)"], "about": "Plane-wave PAW DFT in VASP 6.6.1, at 0 K and with no zero-point energy, in one periodic supercell of the ideal crystal. The learned potential PET-MAD proposed starts, and r²SCAN relaxed them. PBEsol and RPBE are single points on those structures, scaled to each one's own volume, and might themselves prefer others. All three share r²SCAN's corrections for a denser k-mesh and for elastic images. Against five measured pairs of substitutional metals in Cu and Ag, r²SCAN's mean error is 0.03 eV (29%), and it missed our mark on their differences, so close members may be out of order. It binds six measured pairs with interstitial guests in Nb and Ta 8 to 80% too weakly, which met our mark for two interstitials, and missed it for an interstitial with a substitutional guest. Compounds haven't been checked. In three tests in Al and Cu, a larger cell moved r²SCAN's values by 0.001 to 0.08 eV (2 to 60%). r²SCAN overstates cobalt's moment, which may shift these energies. In this host it often binds close pairs with C or N far more strongly than the other two methods, by enough to change the sign."}], "members": [{"member": "Cu, with C (between the sites) and H (between the sites)", "note": "r²SCAN's are 2.73 Å apart.", "r²SCAN": -0.048, "PBEsol": -0.056, "RPBE": -0.04}, {"member": "CuAl₂, with C (between the sites) and H (between the sites)", "note": "r²SCAN's are 1.13 Å apart.", "r²SCAN": -0.609, "PBEsol": -0.532, "RPBE": -0.561}, {"member": "Ir, with C (between the sites) and H (between the sites)", "note": "r²SCAN's are 2.88 Å apart.", "r²SCAN": -0.025, "PBEsol": -0.026, "RPBE": -0.023}, {"member": "Mo, with C (between the sites) and H (between the sites)", "note": "r²SCAN's are 2.05 Å apart. Its own record lists doubts.", "r²SCAN": -0.329, "PBEsol": -0.285, "RPBE": -0.301}, {"member": "NiSi, with C (off-centre in a vacancy of Ni) and H (between the sites)", "note": "r²SCAN's are 1.08 Å apart. Its own record lists doubts.", "r²SCAN": 0.934, "PBEsol": 0.869, "RPBE": 0.988}, {"member": "Rh, with C (between the sites) and H (between the sites)", "note": "r²SCAN's are 2.77 Å apart.", "r²SCAN": -0.021, "PBEsol": -0.023, "RPBE": -0.02}, {"member": "Ru, with C (between the sites) and H (between the sites)", "note": "r²SCAN's are 2.39 Å apart.", "r²SCAN": -0.122, "PBEsol": -0.123, "RPBE": -0.112}, {"member": "RuAl, with C (between the sites) and H (between the sites)", "note": "r²SCAN's are 1.99 Å apart.", "r²SCAN": -0.699, "PBEsol": -0.654, "RPBE": -0.649}, {"member": "fcc-Co, with C (between the sites) and H (between the sites)", "note": "r²SCAN's are 2.54 Å apart. Its own record lists doubts.", "r²SCAN": 0.032, "PBEsol": 0.015, "RPBE": 0.031}], "agreement": {"margin": 0.02, "all methods": {"on_each_member's_sign": {"agree": 7, "disagree": 0, "too_close_to_tell": 2}, "on_each_pair's_order": {"agree": 33, "disagree": 0, "too_close_to_tell": 3}}, "PBEsol against r²SCAN": {"on_each_member's_sign": {"agree": 8, "disagree": 0, "too_close_to_tell": 1}, "on_each_pair's_order": {"agree": 35, "disagree": 0, "too_close_to_tell": 1}, "mean_difference": 0.008, "mean_absolute_difference_as_percent_of_the_mean_size": 9.2, "mean_absolute_difference_in_changes_between_members_as_percent_of_their_mean_size": 9.4}, "RPBE against r²SCAN": {"on_each_member's_sign": {"agree": 8, "disagree": 0, "too_close_to_tell": 1}, "on_each_pair's_order": {"agree": 33, "disagree": 0, "too_close_to_tell": 3}, "mean_difference": 0.0222, "mean_absolute_difference_as_percent_of_the_mean_size": 7.2, "mean_absolute_difference_in_changes_between_members_as_percent_of_their_mean_size": 5.2}}}]}